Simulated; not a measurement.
{"formula": "K3YPu2S6", "space_group": "C2/m", "property": "relaxed structure and formation energy", "method": {"name": "r²SCAN+rVV10", "program": "dft", "known_error": "On compounds of Pa to Cm in our tests, with or without rVV10, it missed over 50 measured formation enthalpies by 0.07 to 0.08 eV per atom and 147 volumes by 2.2% on average."}, "notes": ["A learned potential took the relaxation's first steps, and DFT finished it. No distortion of lower symmetry was looked for, except any that an order of spins or orbitals brings, so the crystal may be unstable against one.", "The values with spin–orbit coupling rest on a further run, with no atom moved and the spins started along c. All the others leave it out. With Pa to Cm we haven't tested the coupling's effect on the formation energy against measurement, and it can differ much between functionals and between programs.", "The hull is built from a list of measured and predicted phases of these elements, in the same method. Most of those were relaxed by a learned potential and then loosely by DFT, which in a few left the potential's cell as it was.", "In our tests the cohesive energies of 22 transition metals missed by 0.4 eV per atom on average, and a compound carries its elements' errors in proportion.", "In our tests the cohesive energies of Th to Cm missed by up to 1 eV per atom.", "The density takes Pu's mass number as 244.", "A label such as K1 counts that element's sites, in the structure's order.", "The formation energy is relative to bcc K, hcp Y (ferromagnetic in r²SCAN+rVV10, unlike the real metal; the moments lower that metal by about 40 meV per Y atom), distorted δ-Pu (not its usual form, antiferromagnetic in r²SCAN+rVV10, unlike the real metal) and orthorhombic S₈.", "Our list of phases has no other structure of this formula, so none was compared.", "A partly filled 5f shell has several states in r²SCAN, and a calculation can end in one that is up to 0.1 eV per atom above the lowest, with another gap and another ranking of the magnetic orders.", "The moments on plutonium are the spins alone, without the orbital moment, which opposes the spin and is usually as large or larger. The real moments on plutonium, and their order, may be quite different, or they may vanish. With five 5f electrons plutonium's real moment is about 1 μB at most, and with six it is zero, so a larger spin here doesn't mean a larger real moment.", "Plutonium has no stable isotope, so this crystal is radioactive.", "Its gap is called direct or indirect in the zone of the magnetic cell, which is 4 times as large as the crystal's primitive cell and folds its bands. r²SCAN puts the filled 5f levels of plutonium too high and the empty ones too low, so the real gap may be much wider than r²SCAN's.", "With spin–orbit coupling a gap in r²SCAN+rVV10 is usually too narrow, so it needn't be nearer the real one than the gap without.", "r²SCAN+rVV10 can choose the wrong magnetic order, or give one to a crystal that really has none."], "caution": "Some of these results are doubtful; see the notes after them.", "structure": {"cell": {"a": 7.105, "b": 12.308, "c": 7.614, "beta": 108.06}, "sites": [["K", "2a", 0, 0, 0], ["K", "4g", 0, 0.3327, 0], ["Y", "2d", 0, 0.5, 0.5], ["Pu", "4h", 0, 0.1666, 0.5], ["S", "4i", 0.2403, 0, 0.7057], ["S", "8j", 0.2327, 0.3359, 0.7056]], "relaxed_in": "r²SCAN+rVV10", "before_relaxation": {"source": "a calculated one from the Alexandria database", "space_group": "C2/m", "cell": {"a": 7.094, "b": 12.287, "c": 7.717, "beta": 107.84}, "sites": [["K", "2a", 0, 0, 0], ["K", "4g", 0, 0.3334, 0], ["Y", "2d", 0, 0.5, 0.5], ["Pu", "4h", 0, 0.1667, 0.5], ["S", "4i", 0.2347, 0, 0.7012], ["S", "8j", 0.2333, 0.3338, 0.7012]]}}, "values": {"formation_energy_eV_per_atom": -2.051, "energy_above_hull_meV_per_atom": 0, "cohesive_energy_eV_per_atom": 4.8, "band_gap_eV": 0.9, "gap_is_direct": true, "least_direct_gap_eV": 0.9, "density_g_per_cm3": 4.65, "volume_Å3_per_atom": 26.37, "magnetic_order": "antiferromagnetic", "kind_of_order_is_decided_in_this_method": true, "net_moment_μB_per_formula_unit": 0.0, "formation_energy_with_spin_orbit_eV_per_atom": -2.039, "band_gap_with_spin_orbit_eV": 0.74, "dimensions_of_bonding": 3, "is_polar": false, "nearest_neighbours_Å": {"Y–S": 2.77, "Pu–S": 2.81, "K–S": 3.17}, "neighbours": {"K1": "6 S (4 at 3.17 and 2 at 3.21 Å) [KS₆ octahedron, angles 79 to 101°]", "K2": "6 S (2 at 3.17, 2 at 3.18 and 2 at 3.21 Å) [KS₆ octahedron, angles 79 to 100°]", "Y": "6 S at 2.77 Å [YS₆ octahedron, angles 86 to 94°]", "Pu": "6 S at 2.81 Å [PuS₆ octahedron, angles 84 to 95°]", "S1": "1 Y at 2.77 Å, 2 Pu at 2.81 Å and 3 K (2 at 3.18 and 1 at 3.21 Å)", "S2": "1 Y at 2.77 Å, 2 Pu at 2.81 Å and 3 K (2 at 3.17 and 1 at 3.21 Å)"}, "lowest_mixture_of_other_formulas": [{"formula": "KPuS2", "space_group": "R-3m", "share_of_atoms": 0.667, "formation_energy_eV_per_atom": -1.972, "structure_is_by_analogy": true}, {"formula": "KYS2", "space_group": "R-3m", "share_of_atoms": 0.333, "formation_energy_eV_per_atom": -2.206, "structure_is_from": "the Materials Project"}], "energy_above_that_mixture_meV_per_atom": -1}, "notes_on_the_results": {"notes": ["Through its 6 S, Y shares edges with 6 Pu. Through its 6 S, Pu shares edges with 3 Y and 3 Pu. That count leaves out K.", "In its magnetic order, a distortion shifts atoms by up to 0.01 Å, which is averaged out in the structure that is given.", "Its band edges weren't searched for again with spin–orbit coupling, so its gap with that may be too wide."]}, "run_times": {"relaxation_and_ground_state": ["The learned potential PET-OMat, first guess at the structure, which DFT may not use (12 atoms): 8 s on 4 vCPUs (AMD EPYC).", "r²SCAN+rVV10 single point (12 atoms, 32 k-points, spin-polarised): 1.9 min on 4 vCPUs (Intel Xeon).", "r²SCAN+rVV10 single point, 17 runs (spin-polarised): from 11 s (12 atoms, 4×4×4 k-mesh, light settings) to 16 min (24 atoms, 96 k-points) on 16 vCPUs, summing to 33 min.", "r²SCAN+rVV10 single point (48 atoms, 48 k-points, spin-polarised): 17 min on 32 vCPUs (Intel Xeon).", "r²SCAN+rVV10 relaxation, 2 runs (spin-polarised): 3.6 min (12 atoms, 63 k-points, 6 steps) and 16 min (48 atoms, 16 k-points, 4 steps) on 16 vCPUs (Intel Xeon).", "r²SCAN+rVV10 relaxation (24 atoms, 32 k-points, spin-polarised, 4 steps): 12 min on 32 vCPUs (Intel Xeon).", "r²SCAN+rVV10 relaxation, with its SCF unconverged (24 atoms, 32 k-points, spin-polarised): 3.4 min on 16 vCPUs (AMD EPYC).", "r²SCAN+rVV10 single point with band energies, 3 runs (48 atoms, 48 k-points, spin-polarised): from 11 min (bands at 15 k-points) to 28 min (bands at 42 k-points) on 32 vCPUs (Intel Xeon), summing to 52 min.", "r²SCAN+rVV10 single point with band energies (48 atoms, 12 k-points, bands at 10 k-points, spin-polarised): 5.5 min on 16 vCPUs (AMD EPYC).", "r²SCAN+rVV10+SOC single point with band energies (48 atoms, 12 k-points, bands at 10 k-points): 76 min on 32 vCPUs (Intel Xeon).", "Together these used 100 vCPU-hours."]}}